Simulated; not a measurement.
{"formula": "Ti4Fe3Cu", "space_group": "P4/mmm", "property": "plasma frequency and Fermi velocity", "method": {"name": "r²SCAN", "program": "The DFT code and BoltzTraP2 26.3.1", "known_error": "In our tests on 28 metals, its plasma frequencies missed the measured ones by 13% in the median and were mostly too high, most of all in the magnets Fe and FeSn, at 1.7 and 2.6 times the measured."}, "notes": ["BoltzTraP2 interpolated the bands from 198 irreducible k-points. The sums over the Fermi surface are at 300 K, without spin–orbit coupling. The plasma frequency is Drude's, unscreened. All electrons are taken to have one mean free path λ, which isn't calculated. Correlations that make electrons heavier are left out.", "These are the figures of the magnetic order that is given, and can change much with that order.", "The remaining notes are on the crystal's structure and ground state.", "r²SCAN puts the magnetic metals Cr, Fe and Co too low in energy beside many of their compounds, so one that has been made can seem unstable, most of all where that element is among its competing phases.", "r²SCAN can give a metal moments that are too large, or that the real one lacks, and can choose the wrong order."], "structure": {"cell": {"a": 2.995, "c": 12.049}, "sites": [["Ti", "2g", 0, 0, 0.1221], ["Ti", "2g", 0, 0, 0.3657], ["Fe", "1c", 0.5, 0.5, 0], ["Fe", "2h", 0.5, 0.5, 0.2496], ["Cu", "1d", 0.5, 0.5, 0.5]], "relaxed_in": "r²SCAN", "starting_structure": "a calculated one from the Alexandria database"}, "values": {"plasma_frequency_eV": 4.16, "rms_fermi_velocity_1e5_m_per_s": 3.53, "resistivity_times_mean_free_path_1e-16_ohm_m2": 11.4, "lowest_plasma_frequency_eV": 3.7, "highest_plasma_frequency_eV": 4.37, "resistivity_times_mean_free_path_along_best_axis_1e-16_ohm_m2": 10.1, "resistivity_times_mean_free_path_along_worst_axis_1e-16_ohm_m2": 15.8, "spin_polarisation_of_current_percent": 51}, "ground_state": {"method": "r²SCAN", "program": "dft", "energy_above_hull_meV_per_atom": 25, "magnetic_order": "ferrimagnetic"}, "notes_on_the_results": {"notes": ["The plasma frequency is 4.37 eV in the ab plane and 3.70 along c, with a root mean square of 4.16.", "The resistivity times λ is 10.1 × 10⁻¹⁶ Ω m² in the ab plane and 15.8 along c, with a harmonic mean of 11.4.", "The mean plasma frequency is 3.61 eV for the majority spin and 2.06 eV for the minority spin, which add in squares. In these sums the two spins have 0.34 and 0.37 states per eV and atom, with root-mean-square velocities of 4.43 and 2.42 × 10⁵ m/s. With one relaxation time, the current's spin polarisation is 51%, in favour of the majority spin."]}, "run_times": {"this_property": ["r²SCAN single point with band energies, 3 runs (8 atoms, 864 k-points, spin-polarised): from 18 s (bands at 84 k-points) to 26 s (bands at 320 k-points) on 16 vCPUs (AMD EPYC), summing to 66 s.", "BoltzTraP2, band interpolation and Boltzmann transport, 2 runs (8 atoms): 11 s (19 bands, 84 irreducible k-points) and 12 s (20 bands, 198 irreducible k-points) on 4 vCPUs (AMD EPYC).", "Together these used 19 vCPU-minutes."]}}